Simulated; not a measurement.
{"formula": "CsSrScBr6", "space_group": "P-31c", "property": "band gap", "method": {"name": "HSE06, without phonons or spin–orbit coupling, but for the values that name the coupling", "program": "dft"}, "values": {"band_gap_eV": 4.97, "gap_type": "direct", "valence_top_at": "M", "conduction_bottom_at": "M", "least_direct_gap_eV": 4.97, "band_gap_with_spin_orbit_eV": 4.87}, "structure": {"cell": {"a": 7.49, "c": 14.992}, "sites": [["Cs", "2b", 0, 0, 0], ["Sr", "2c", "1/3", "2/3", 0.25], ["Sc", "2d", "2/3", "1/3", 0.25], ["Br", "12i", 0.037, 0.3922, 0.6447]], "relaxed_in": "r²SCAN+rVV10", "starting_structure": "a calculated one from the Alexandria database"}, "ground_state": {"method": "r²SCAN+rVV10", "program": "dft", "energy_above_hull_meV_per_atom": 70, "band_gap_eV": 3.94, "magnetic_order": "none"}, "notes_on_the_results": {"notes": ["The gap with spin–orbit coupling is HSE06's, less the 0.10 eV that the coupling takes from the gap in r²SCAN on this structure."], "on_the_method": {"known_error": "In our tests on ten ionic halides to which it gave 4 to 6 eV, HSE06 was 1.1 to 2.6 eV narrower than the measured band gap."}}, "run_times": {"this_property": ["HSE06 single point with band energies (18 atoms, 12 k-points, bands at 2 k-points): 36 s on 16 vCPUs (Intel Xeon).", "r²SCAN single point, 2 runs (18 atoms): 16 s (18 k-points) and 27 s (75 k-points) on 4 vCPUs (Intel Xeon).", "r²SCAN single point with band energies, 3 runs (18 atoms, 18 k-points): from 13 s (bands at 28 k-points) to 18 s (bands at 30 k-points) on 16 vCPUs, summing to 46 s.", "r²SCAN+SOC single point with band energies (18 atoms, 18 k-points, with a search for the band edges over many further k-points): 26 s on 16 vCPUs (Intel Xeon).", "Together these used 32 vCPU-minutes.", "Of these, the runs added for a study of the band edges with spin–orbit coupling (methods run: r²SCAN, r²SCAN+SOC) used 22 vCPU-minutes.", "A calculation may also rest on runs that weren't added for it."]}}